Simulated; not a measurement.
{"formula": "Ca3Ag4Ge4", "space_group": "Immm", "property": "surface energy and work function", "of": {"face": "(1 0 0)", "termination": "Ca3Ag4Ge4, with Ca3Ag4Ge4 at 2.20 Å beneath it as cut"}, "method": {"name": "r²SCAN on a slab", "program": "dft", "known_error": "In our r²SCAN tests, work functions were 0.2 eV too low on average and up to 0.7 (37 faces of 16 crystals), and five elements' mean surface energies within 21% of measurement; compounds' are untested."}, "notes": ["The surface stress is rough: in our test on one face of a metal, it went from 0.8 to 1.9 N/m with the mesh and the thickness.", "The cut breaks 15.2 Ca–Ag (3.17 to 3.59 Å), 15.2 Ca–Ge (3.12 to 3.22 Å) and 7.6 Ag–Ge (2.71 Å) bonds per nm², for the two new faces together.", "The slab is bare and stoichiometric. A learned potential (PET-OMat) chose its cut and starting positions, from which r²SCAN relaxed it. A reconstruction may have been missed, and no other thickness was tried."], "values": {"surface_energy_J_per_m2": 1.05, "work_function_eV": 3.82, "tensile_surface_stress_averaged_over_directions_N_per_m": 0.4, "outer_atoms_move_out_from_slab_middle_A": {"Ca": {"least": -0.32, "greatest": -0.09}, "Ag": -0.19, "Ge": 0.14}}, "structure": {"cell": {"a": 4.391, "b": 7.219, "c": 14.538}, "sites": [["Ca", "2a", 0, 0, 0], ["Ca", "4j", 0.5, 0, 0.3742], ["Ag", "8l", 0, 0.3047, 0.33], ["Ge", "4h", 0, 0.1744, 0.5], ["Ge", "4i", 0, 0, 0.2202]], "relaxed_in": "r²SCAN", "starting_structure": "a calculated one from the Alexandria database", "slab": {"atoms": 55, "thickness_A": 11.0, "surface_cell": {"a": 7.22, "b": 14.54, "gamma": 90.0}}}, "ground_state": {"method": "r²SCAN", "program": "dft", "energy_above_hull_meV_per_atom": 37, "magnetic_order": "none"}, "run_times": {"this_property": ["The learned potential PET-OMat, first guess at the structure, which DFT may not use (11 atoms): 10 s on 4 vCPUs (Intel Xeon).", "The learned potential PET-OMat, screening and relaxations of candidate slabs, 3 runs (at most 112 atoms): from 42 s (1 face) to 4.6 min (13 faces) on 16 vCPUs (AMD EPYC), summing to 6.4 min.", "r²SCAN relaxation in a fixed cell, 4 runs (cell with vacuum): from 20 s (22 atoms, 45 k-points, 5 steps) to 80 s (44 atoms, 20 k-points, 6 steps) on 16 vCPUs (AMD EPYC), summing to 3.5 min.", "r²SCAN single point, 8 runs: from 50 s (11 atoms, 936 k-points) to 3.5 min (44 atoms, 56 k-points, cell with vacuum) on 16 vCPUs, summing to 13 min.", "Together these used 6.2 vCPU-hours.", "These runs were for 4 cuts of its faces together."]}}